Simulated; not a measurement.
{"formula": "SrGe4O9", "space_group": "P321", "property": "Raman spectrum", "method": {"name": "harmonic modes at Γ, from force constants, Born charges and Raman tensors by perturbation theory in r²SCAN, with Placzek's formula for a powder's areas at 532 nm and 300 K, off resonance", "program": "The DFT code, with our own scripts for the modes, their symmetries and their areas", "known_error": "In our tests on 40 insulators, half of 110 measured Raman lines were met within 1.4%, and nine in ten within 7%; the line of largest area was the one that is measured strongest in 8 of 10 crystals (whose spectra we took from memory), and no efficiency was set against a measured one."}, "notes": ["Strongest means of largest area. Widths aren't calculated, and a narrow line may stand taller.", "Only a few kinds of bond are examined in naming a mode's motion, so it may also stretch others.", "Polar modes are given at their transverse frequencies, with only the Raman area that is scattered within about 15 cm⁻¹ of those. Their longitudinal and oblique waves scatter at other frequencies, and are left out of the lines, the total and the shares.", "The remaining notes are on the crystal's structure and ground state.", "The gap in r²SCAN is typically 20 to 30% too narrow, by our tests."], "caution": "Some of these results are doubtful; see the notes after them.", "structure": {"cell": {"a": 11.376, "c": 4.77}, "sites": [["Sr", "3e", 0.3273, 0, 0], ["Ge", "1a", 0, 0, 0], ["Ge", "2d", "1/3", "2/3", 0.1077], ["Ge", "3f", 0.8204, 0, 0.5], ["Ge", "6g", 0.1499, 0.659, 0.6008], ["O", "3f", 0.5111, 0, 0.5], ["O", "6g", 0.0608, 0.1545, 0.237], ["O", "6g", 0.1101, 0.785, 0.7057], ["O", "6g", 0.1799, 0.5776, 0.8787], ["O", "6g", 0.2499, 0.5106, 0.3287]], "relaxed_in": "r²SCAN", "starting_structure": "a measured one from the Crystallography Open Database"}, "values": {"lines_allowed_by_symmetry": 60, "strongest_line_cm-1": 565, "strongest_line_percent_of_area": 18, "strongest_line_efficiency_1e-9_per_cm_per_sr": 62, "total_efficiency_1e-9_per_cm_per_sr": 350, "lines": [{"frequency_cm-1": 48, "symmetry": "E", "area_percent_of_strongest": null, "kinetic_energy_and_motion": "Sr 89%"}, {"frequency_cm-1": 72, "symmetry": "E", "area_percent_of_strongest": 14, "kinetic_energy_and_motion": "Ge 57%, O 22%, Sr 21%"}, {"frequency_cm-1": 88, "symmetry": "A1", "area_percent_of_strongest": 12, "kinetic_energy_and_motion": "Ge 58%, O 40%"}, {"frequency_cm-1": 92, "symmetry": "E", "area_percent_of_strongest": 3, "kinetic_energy_and_motion": "Sr 46%, Ge 39%, O 15%"}, {"frequency_cm-1": 99, "symmetry": "A1", "area_percent_of_strongest": "<1", "kinetic_energy_and_motion": "Ge 39%, O 34%, Sr 27%"}, {"frequency_cm-1": 106, "symmetry": "E", "area_percent_of_strongest": 12, "kinetic_energy_and_motion": "O 35%, Ge 34%, Sr 31%"}, {"frequency_cm-1": 120, "symmetry": "E", "area_percent_of_strongest": 2, "kinetic_energy_and_motion": "Sr 64%, Ge 21%, O 15%"}, {"frequency_cm-1": 133, "symmetry": "A1", "area_percent_of_strongest": 3, "kinetic_energy_and_motion": "Sr 63%, O 22%, Ge 16%"}, {"frequency_cm-1": 137, "symmetry": "E", "area_percent_of_strongest": 17, "kinetic_energy_and_motion": "Ge 57%, O 40%"}, {"frequency_cm-1": 150, "symmetry": "E", "area_percent_of_strongest": 3, "kinetic_energy_and_motion": "Ge 53%, O 42%"}, {"frequency_cm-1": 157, "symmetry": "E", "area_percent_of_strongest": 4, "kinetic_energy_and_motion": "O 52%, Ge 38%"}, {"frequency_cm-1": 166, "symmetry": "E", "area_percent_of_strongest": 11, "kinetic_energy_and_motion": "Ge 53%, O 45%"}, {"frequency_cm-1": 169, "symmetry": "A1", "area_percent_of_strongest": 4, "kinetic_energy_and_motion": "O 62%, Ge 38%"}, {"frequency_cm-1": 176, "symmetry": "E", "area_percent_of_strongest": 1, "kinetic_energy_and_motion": "O 64%, Ge 32%"}, {"frequency_cm-1": 189, "symmetry": "E", "area_percent_of_strongest": 2, "kinetic_energy_and_motion": "O 50%, Ge 49%"}, {"frequency_cm-1": 201, "symmetry": "A1", "area_percent_of_strongest": "<1", "kinetic_energy_and_motion": "Ge 57%, O 36%"}, {"frequency_cm-1": 202, "symmetry": "E", "area_percent_of_strongest": 3, "kinetic_energy_and_motion": "Ge 50%, O 48%"}, {"frequency_cm-1": 216, "symmetry": "E", "area_percent_of_strongest": 2, "kinetic_energy_and_motion": "O 63%, Ge 36%"}, {"frequency_cm-1": 223, "symmetry": "E", "area_percent_of_strongest": 3, "kinetic_energy_and_motion": "Ge 61%, O 39%"}, {"frequency_cm-1": 247, "symmetry": "E", "area_percent_of_strongest": 3, "kinetic_energy_and_motion": "O 69%, Ge 30%"}, {"frequency_cm-1": 261, "symmetry": "E", "area_percent_of_strongest": 3, "kinetic_energy_and_motion": "O 54%, Ge 45%"}, {"frequency_cm-1": 266, "symmetry": "A1", "area_percent_of_strongest": 23, "kinetic_energy_and_motion": "O 80%, Ge 20%"}, {"frequency_cm-1": 282, "symmetry": "A1", "area_percent_of_strongest": 11, "kinetic_energy_and_motion": "O 53%, Ge 47%"}, {"frequency_cm-1": 301, "symmetry": "E", "area_percent_of_strongest": 3, "kinetic_energy_and_motion": "O 56%, Ge 44%"}, {"frequency_cm-1": 311, "symmetry": "E", "area_percent_of_strongest": 1, "kinetic_energy_and_motion": "O 67%, Ge 32%"}, {"frequency_cm-1": 320, "symmetry": "E", "area_percent_of_strongest": 2, "kinetic_energy_and_motion": "O 54%, Ge 46%"}, {"frequency_cm-1": 347, "symmetry": "E", "area_percent_of_strongest": 2, "kinetic_energy_and_motion": "Ge 54%, O 46%"}, {"frequency_cm-1": 348, "symmetry": "E", "area_percent_of_strongest": "<1", "kinetic_energy_and_motion": "O 61%, Ge 39%"}, {"frequency_cm-1": 352, "symmetry": "A1", "area_percent_of_strongest": "<1", "kinetic_energy_and_motion": "Ge 74%, O 26%"}, {"frequency_cm-1": 354, "symmetry": "E", "area_percent_of_strongest": 1, "kinetic_energy_and_motion": "O 82%, Ge 18%"}, {"frequency_cm-1": 380, "symmetry": "E", "area_percent_of_strongest": 2, "kinetic_energy_and_motion": "O 79%, Ge 19%"}, {"frequency_cm-1": 393, "symmetry": "A1", "area_percent_of_strongest": 2, "kinetic_energy_and_motion": "O 78%, Ge 22%"}, {"frequency_cm-1": 423, "symmetry": "A1", "area_percent_of_strongest": 10, "kinetic_energy_and_motion": "O 70%, Ge 30%"}, {"frequency_cm-1": 445, "symmetry": "E", "area_percent_of_strongest": 5, "kinetic_energy_and_motion": "O 97%; stretches Ge–O"}, {"frequency_cm-1": 486, "symmetry": "E", "area_percent_of_strongest": 3, "kinetic_energy_and_motion": "O 94%"}, {"frequency_cm-1": 489, "symmetry": "E", "area_percent_of_strongest": "<1", "kinetic_energy_and_motion": "O 94%"}, {"frequency_cm-1": 506, "symmetry": "E", "area_percent_of_strongest": "<1", "kinetic_energy_and_motion": "O 80%, Ge 20%; stretches Ge–O"}, {"frequency_cm-1": 523, "symmetry": "E", "area_percent_of_strongest": 2, "kinetic_energy_and_motion": "O 86%; stretches Ge–O"}, {"frequency_cm-1": 531, "symmetry": "A1", "area_percent_of_strongest": 68, "kinetic_energy_and_motion": "O 85%, Ge 15%; stretches Ge–O"}, {"frequency_cm-1": 540, "symmetry": "E", "area_percent_of_strongest": 2, "kinetic_energy_and_motion": "O 81%, Ge 19%; stretches Ge–O"}, {"frequency_cm-1": 547, "symmetry": "A1", "area_percent_of_strongest": 85, "kinetic_energy_and_motion": "O 79%, Ge 21%; stretches Ge–O"}, {"frequency_cm-1": 556, "symmetry": "E", "area_percent_of_strongest": 6, "kinetic_energy_and_motion": "O 80%, Ge 20%; stretches Ge–O"}, {"frequency_cm-1": 561, "symmetry": "A1", "area_percent_of_strongest": "<1", "kinetic_energy_and_motion": "O 96%"}, {"frequency_cm-1": 565, "symmetry": "A1", "area_percent_of_strongest": 100, "kinetic_energy_and_motion": "O 96%"}, {"frequency_cm-1": 573, "symmetry": "E", "area_percent_of_strongest": 3, "kinetic_energy_and_motion": "O 69%, Ge 31%; stretches Ge–O"}, {"frequency_cm-1": 588, "symmetry": "A1", "area_percent_of_strongest": 62, "kinetic_energy_and_motion": "O 79%, Ge 21%; stretches Ge–O"}, {"frequency_cm-1": 631, "symmetry": "E", "area_percent_of_strongest": 2, "kinetic_energy_and_motion": "O 78%, Ge 22%; stretches Ge–O"}, {"frequency_cm-1": 695, "symmetry": "E", "area_percent_of_strongest": 1, "kinetic_energy_and_motion": "O 87%; stretches Ge–O"}, {"frequency_cm-1": 726, "symmetry": "E", "area_percent_of_strongest": 1, "kinetic_energy_and_motion": "O 89%; stretches Ge–O"}, {"frequency_cm-1": 769, "symmetry": "A1", "area_percent_of_strongest": 1, "kinetic_energy_and_motion": "O 85%; stretches Ge–O"}, {"frequency_cm-1": 772, "symmetry": "E", "area_percent_of_strongest": 4, "kinetic_energy_and_motion": "O 91%; stretches Ge–O"}, {"frequency_cm-1": 783, "symmetry": "E", "area_percent_of_strongest": 2, "kinetic_energy_and_motion": "O 86%; stretches Ge–O"}, {"frequency_cm-1": 795, "symmetry": "A1", "area_percent_of_strongest": 18, "kinetic_energy_and_motion": "O 95%; stretches Ge–O"}, {"frequency_cm-1": 804, "symmetry": "E", "area_percent_of_strongest": 2, "kinetic_energy_and_motion": "O 92%; stretches Ge–O"}, {"frequency_cm-1": 816, "symmetry": "E", "area_percent_of_strongest": 6, "kinetic_energy_and_motion": "O 90%; stretches Ge–O"}, {"frequency_cm-1": 834, "symmetry": "E", "area_percent_of_strongest": 2, "kinetic_energy_and_motion": "O 90%; stretches Ge–O"}, {"frequency_cm-1": 843, "symmetry": "E", "area_percent_of_strongest": 5, "kinetic_energy_and_motion": "O 91%; stretches Ge–O"}, {"frequency_cm-1": 853, "symmetry": "A1", "area_percent_of_strongest": "<1", "kinetic_energy_and_motion": "O 89%; stretches Ge–O"}, {"frequency_cm-1": 861, "symmetry": "A1", "area_percent_of_strongest": 29, "kinetic_energy_and_motion": "O 96%; stretches Ge–O"}, {"frequency_cm-1": 906, "symmetry": "E", "area_percent_of_strongest": "<1", "kinetic_energy_and_motion": "O 93%; stretches Ge–O"}], "optical_modes_by_where_symmetry_allows_them": {"Raman": "19A1", "infrared": "22A2", "Raman and infrared": "41E"}, "mean_electronic_permittivity": 3.21}, "ground_state": {"method": "r²SCAN", "program": "dft", "energy_above_hull_meV_per_atom": 0, "magnetic_order": "none"}, "notes_on_the_results": {"notes": ["Its lines under 50 cm⁻¹ aren't counted among the strongest, in the shares or in the efficiencies. They lie close to the laser's own line, and their areas go nearly as the inverse square of an unsure frequency. As calculated, and in percent of the strongest line above 50 cm⁻¹, the area is 3 at 48 cm⁻¹.", "The line at 547 cm⁻¹ is 85% as strong as the strongest, so a small error could make them change places.", "In the vibration at 565 cm⁻¹, with the largest move of an atom taken as 0.1 Å, the first-order changes of length include −0.01 to +0.06 Å for Ge–O (1.74 to 1.91 Å long, and changing most at 1.91) and −0.09 to +0.01 Å for Sr–O (2.61 to 2.99 Å long, and changing most at 2.64).", "For the three strongest lines above 50 cm⁻¹, the sites with at least 15% of the kinetic energy are: O2 (57%) and O5 (33%) in the A1 line at 565 cm⁻¹; O3 (66%) in the A1 line at 547 cm⁻¹; O1 (52%) in the A1 line at 531 cm⁻¹. An element's sites are numbered in the structure's order.", "A separate calculation of its harmonic spectrum, by frozen waves, found no imaginary mode at its own wavevectors."]}, "run_times": {"this_property": ["r²SCAN DFPT Γ-point phonons, permittivity and Born charges with their ground state (42 atoms, 20 k-points, further k-points of its own for the field's response): 3.4 min on 16 vCPUs (AMD EPYC).", "r²SCAN DFPT Raman tensors and χ⁽²⁾ with their ground state (42 atoms, 16 k-points, 20-point k-mesh for the density and further k-points of its own for the field's response): 5.3 min on 16 vCPUs (AMD EPYC).", "Together these used 2.3 vCPU-hours."]}}